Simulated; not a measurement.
{"formula": "Na2ZnGe2Se6", "space_group": "I4/mcm", "property": "relaxed structure and ground state", "method": {"name": "r²SCAN+D3", "program": "dft", "in_general": "The crystal is relaxed with density functional theory in a plane-wave PAW code, using r²SCAN+D3, with spin. That is r²SCAN, a meta-GGA functional, with the D3(BJ) correction for dispersion forces. DFT starts from a learned potential's guess (PET-MAD or PET-OMat) where that lies near the starting structure, and from the starting structure too where the guess goes far. A few collinear magnetic orders are tried wherever a moment survives, and the relaxation keeps the starting symmetry unless such an order lowers it. All this is at 0 K, for perfectly ordered crystals, without zero-point energy, spin–orbit coupling or a Hubbard U. D3 adds an attraction between pairs of atoms, whose strength goes by their elements and their numbers of neighbours. It is used with Becke–Johnson damping and without its three-body term. D4 has one, but its pair terms differ too, since they depend on charges and have other fitted numbers. In the binding between layers, chains or molecules, that difference outweighed the triples in about half of 38 crystals that we compared. For some elements the pairs' strength can change abruptly with the number of neighbours, which put steps of up to 75 meV per atom in the energies of their measured crystals as we scaled the cells. Such steps turned up with Cr, Mn, Fe, Co, Ni, Ge, Mo, Tc, Ru, Pd, In, Sn, W, Re, Tl and Pb, though seldom with some of them."}, "notes": ["The dispersion term of r²SCAN+D3 can change abruptly with an atom's number of neighbours. As we scaled measured crystals' cells, this put steps of up to 5 meV per atom in the energies of some with Ge. We didn't check this crystal or its elements' references for such a step. One could make its cell and energy wrong."], "values": {"volume_Å3_per_atom": 25.41, "density_g_per_cm3": 4.34, "formation_energy_eV_per_atom": -0.731, "band_gap_eV": 1.64, "least_direct_gap_eV": 1.77, "magnetic_order": "none"}, "structure": {"cell": {"a": 7.73, "c": 18.708}, "sites": [["Na", "8f", 0, 0, 0.1162], ["Zn", "4b", 0, 0.5, 0.25], ["Ge", "8g", 0, 0.5, 0.0857], ["Se", "8h", 0.1642, 0.6642, 0], ["Se", "16l", 0.1692, 0.6692, 0.3379]], "relaxed_in": "r²SCAN+D3", "starting_structure": "a measured one from the Crystallography Open Database", "before_relaxation": {"space_group": "I4/mcm", "cell": {"a": 7.757, "c": 18.734}, "sites": [["Na", "8f", 0, 0, 0.1171], ["Zn", "4b", 0, 0.5, 0.25], ["Ge", "8g", 0, 0.5, 0.0853], ["Se", "8h", 0.1623, 0.6623, 0], ["Se", "16l", 0.1683, 0.6683, 0.3386]]}}, "measured": ["Measured at an unlisted temperature: a = 7.757 Å and c = 18.734 Å (Zhou et al., Dalton Transactions, 2016; COD 7038847). The relaxed volume is 0.8% smaller. In the measured cell, the relaxed fractional coordinates put every atom within 0.03 Å of its measured place."], "notes_on_the_results": {"notes": ["Relaxed Na₂ZnGe₂Se₆: space group I4/mcm, 22 atoms in the primitive cell, 25.41 Å³ per atom, 4.34 g/cm³", "Neighbours: Na has 8 Se (4 at 3.00 and 4 at 3.62 Å). Zn has 4 Se at 2.47 Å [ZnSe₄ tetrahedron, angles 97 to 116°]. Ge has 4 Se (2 at 2.34 and 2 at 2.41 Å) [GeSe₄ tetrahedron, angles 96 to 114°]. Se1 has 2 Ge at 2.41 Å (84° apart) and 4 Na at 3.62 Å. Se2 has 1 Ge at 2.34 Å, 1 Zn at 2.47 Å (Ge–Se–Zn 79°) and 2 Na at 3.00 Å. The shortest Zn–Ge distance is 3.07 Å, Ge–Ge 3.21 Å and Na–Ge 3.91 Å.", "Formation energy: −0.731 eV per atom, from bcc Na (space group Im-3m), hcp Zn (space group P6_3/mmc), Ge (space group Fd-3m) and trigonal Se (space group P3_121).", "Magnetism: no moments survive from a start with parallel spins.", "Band gap (r²SCAN+D3): 1.64 eV, indirect, from a point near k = (0.22, 0.22, 0) to the zone-boundary point k = (0, 0, 1). The least direct gap is 1.77 eV, at the zone-boundary point k = (0, 0, 1). Here k is in the reciprocal axes of the conventional cell."]}, "run_times": {"this_calculation": ["r²SCAN+D3 single point, 2 runs (22 atoms): 24 s (16 k-points, spin-polarised) and 25 s (75 k-points) on 4 vCPUs (AMD EPYC).", "r²SCAN+D3 relaxation (22 atoms, 16 k-points, 7 steps): 35 s on 4 vCPUs (AMD EPYC).", "r²SCAN+D3 single point with band energies, 2 runs (22 atoms, 3×3×3 k-mesh): 13 s (bands at 17 k-points) and 23 s (bands at 41 k-points) on 16 vCPUs (Intel Xeon).", "s-dftd3, D3 dispersion energies at several volumes (22 atoms): 1 s on 4 vCPUs (Intel Xeon).", "Together these used 15 vCPU-minutes."]}}